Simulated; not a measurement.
{"formula": "Y3Au2In", "space_group": "P4/mmm", "property": "plasma frequency and Fermi velocity", "method": {"name": "r²SCAN", "program": "The DFT code and BoltzTraP2 26.3.1", "known_error": "In our tests on 28 metals, its plasma frequencies missed the measured ones by 13% in the median and were mostly too high, most of all in the magnets Fe and FeSn, at 1.7 and 2.6 times the measured."}, "notes": ["BoltzTraP2 interpolated the bands from 860 irreducible k-points. The sums over the Fermi surface are at 300 K, without spin–orbit coupling. The plasma frequency is Drude's, unscreened. All electrons are taken to have one mean free path λ, which isn't calculated. Correlations that make electrons heavier are left out."], "structure": {"cell": {"a": 3.608, "c": 11.165}, "sites": [["Y", "1a", 0, 0, 0], ["Y", "2g", 0, 0, 0.3176], ["Au", "2h", 0.5, 0.5, 0.1634], ["In", "1d", 0.5, 0.5, 0.5]], "relaxed_in": "r²SCAN", "starting_structure": "a calculated one from the Alexandria database"}, "values": {"plasma_frequency_eV": 4.29, "rms_fermi_velocity_1e5_m_per_s": 5.42, "resistivity_times_mean_free_path_1e-16_ohm_m2": 15.3, "lowest_plasma_frequency_eV": 4.03, "highest_plasma_frequency_eV": 4.42, "resistivity_times_mean_free_path_along_best_axis_1e-16_ohm_m2": 14.6, "resistivity_times_mean_free_path_along_worst_axis_1e-16_ohm_m2": 17.1}, "ground_state": {"method": "r²SCAN", "program": "dft", "energy_above_hull_meV_per_atom": 33, "magnetic_order": "none"}, "notes_on_the_results": {"notes": ["The plasma frequency is 4.42 eV in the ab plane and 4.03 along c, with a root mean square of 4.29. On their own k-mesh, these sums have 0.58 states per eV and atom at the Fermi level.", "The resistivity times λ is 14.6 × 10⁻¹⁶ Ω m² in the ab plane and 17.1 along c, with a harmonic mean of 15.3."]}, "run_times": {"this_property": ["r²SCAN single point with band energies, 2 runs (6 atoms, 324 k-points): 17 s (bands at 60 k-points) and 20 s (bands at 140 k-points) on 4 vCPUs (AMD EPYC).", "r²SCAN single point with band energies, 5 runs (6 atoms, 324 k-points): from 6 s (bands at 320 k-points) to 11 s (bands at 860 k-points) on 16 vCPUs (AMD EPYC), summing to 46 s.", "BoltzTraP2, band interpolation and Boltzmann transport, 4 runs (6 atoms, 6 bands): from 6 s (60 irreducible k-points) to 9 s (860 irreducible k-points) on 4 vCPUs (AMD EPYC), summing to 28 s.", "Together these used 17 vCPU-minutes."]}}